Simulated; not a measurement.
{"property": "XPS core-level shifts at a defect", "host": "hexagonal La₂O₃", "formula": "La2O3", "space_group": "P-3m1", "defect": "Y on a site of La next to an interstitial O", "symbol": "Y_La–O_i(+2)", "charge": 2, "series": ["Core-level shifts of Y in hexagonal La₂O₃", "Core-level shifts of the host's atoms around a guest on a site of La next to an interstitial O in hexagonal La₂O₃"], "method": "Every value is calculated by DFT, and not measured, in the plane-wave PAW program VASP 6.6.1. The cell has 120 sites, on a lattice from r²SCAN in our DFT code, with one mean-value k-point, a cutoff of 410 eV and the PAW files La, O and Y_sv. The start is the lowest state of this charge in an earlier search of many sites, shapes and spins, in r²SCAN and HSE06. Its relaxation is in the meta-GGA r²SCAN, as a closed shell. That state's bonds, charges and core levels are used to choose at most three atoms, within 5.5 Å of the defect. On that structure, r²SCAN, the screened hybrid HSE06 and the GGA PBEsol give each one's binding energy as the difference of two total energies (ΔSCF), without and with a whole core hole. Its electron leaves the cell, the valence electrons relax, and the atoms and the other core electrons are held. The hole has no spin, and there is no spin–orbit coupling. Such an energy holds a constant of the PAW file, so only its shift is given, from a reference in the same supercell. Our own code aligns each cell with the perfect one by its far atoms' core levels, and takes out the potential of a charged defect's images, as Kumagai and Oba's point charges (Phys. Rev. B 89, 195205) in the crystal's calculated static permittivity. Bader charges are from critic2, with the smooth valence density summed in the whole density's basins, so they can differ from all-electron ones. The warm-ups start from neutral atoms' density, which in a charged cell draws a harmless warning from VASP's mixer (BRMIX).", "definitions": "A positive shift is to a higher binding energy. It's that between two peaks of one sample, with one Fermi level, in the limit of few defects. A defect that moves the Fermi level also moves all the peaks together, which isn't counted. A charged defect's own potential is counted, with no screening by free carriers or by a nearby defect of the other sign. The initial-state part is from the Kohn–Sham core level in the ground state, and the screening part is the rest, which is negative where the electrons screen the hole better than at the reference. The final state is the one that an SCF with a closed shell reached, and there are no satellites, widths or intensities. Few atoms lie beside a dilute defect, so a shift doesn't show that its peak could be seen. A small v is a vacancy.", "lab_check": "This method missed its lab check, whose mark was a mean miss of 25%. On 36 shifts of a host's atom with one or two known bonds changed, r²SCAN's mean miss was 0.63 eV, or 56% of the measured shifts' mean size (59% in HSE06 and 52% in PBEsol). Of the 34 that were measured at 0.3 eV or more, it gave 33 the right sign and 1 almost no shift, but it gave the smaller shift of Si–H in silicon the wrong sign. All are lines of O, C, Si, Ge or As, so no metal's line was checked, and none was measured at a lone defect in a bulk crystal. They are of the same bond at a surface, at an interface or in a film, where its strain, screening and charge differ. Our shift was too large in 13 of the 14 where our defect was charged (mostly O–H), and too small in 15 of the 22 where it was neutral. On 6 shifts between two forms of a guest, mostly in heavily doped or implanted samples, r²SCAN's mean miss was 2.55 eV (89%), with every sign right. Most of that miss is from two shifts in SiO₂ between forms of opposite charge, which it made about 2.5 times too large.", "known_error": "In our tests in r²SCAN, a cell about twice as large moved 35 shifts at 16 charged defects by a mean 0.02 eV (1.5% of their mean size) and at most 0.08, and 12 shifts at 6 neutral ones by a mean 0.04 eV (6%) and at most 0.15, at a deep defect in silicon. A cutoff of 600 eV with harder PAW files for the light elements moved 20 shifts by a mean 0.01 eV (0.7%). Like atoms' core levels in the perfect cells differ by up to 0.04 eV, and mostly by under 0.01, so a shift of under 0.1 eV means little. Searching 61 defects again, with three times the random moves, found a lower state at 7 of their 183 stable charges (4%).", "lines": [{"line": "Y 3d", "atom": "Y3", "which": "the defect's own Y", "neighbours_in_r²SCAN": "6 O at 2.20 to 2.33 Å", "Bader_charge_in_r²SCAN_e": 2.18, "against": "the line of Y_La(0) in the same crystal", "shift_eV": {"r²SCAN": -0.07, "HSE06": -0.05, "PBEsol": -0.07}, "agreement_between_methods": "The three methods agree that it's within 0.1 eV of zero. They span 0.02 eV.", "parts_in_r²SCAN_eV": {"initial_state": -0.15, "screening": 0.08}, "alignment_and_images_included_in_r²SCAN_eV": 0.29, "reference_sites_in_r²SCAN": [{"neighbours": "7 O at 2.25 to 2.69 Å", "Bader_charge_e": 2.19}]}, {"line": "O 1s", "atom": "O2", "which": "part of the defect itself, on no site of O's own or sharing one", "neighbours_in_r²SCAN": "1 O at 1.47 Å, 1 Y at 2.33 Å and 3 La at 2.48 to 3.21 Å", "Bader_charge_in_r²SCAN_e": -0.77, "against": "the mean line of O's sites in the perfect crystal", "shift_eV": {"r²SCAN": 3.15, "HSE06": 3.28, "PBEsol": 2.98}, "agreement_between_methods": "The three methods agree on the sign. They span 0.30 eV, or 10% of their mean size.", "parts_in_r²SCAN_eV": {"initial_state": 2.7, "screening": 0.45}, "alignment_and_images_included_in_r²SCAN_eV": 0.18, "reference_sites_in_r²SCAN": [{"share": 0.33, "neighbours": "6 La at 2.73 Å", "Bader_charge_e": -1.44, "shift_from_the_mean_eV": -0.26}, {"share": 0.67, "neighbours": "4 La at 2.37 to 2.45 Å", "Bader_charge_e": -1.36, "shift_from_the_mean_eV": 0.13}]}, {"line": "O 1s", "atom": "O5", "which": "of the O at and around the defect, the one with the largest initial-state shift, which is bonded to the defect's own O", "neighbours_in_r²SCAN": "1 O at 1.48 Å and 5 La at 2.54 to 3.03 Å", "Bader_charge_in_r²SCAN_e": -0.77, "against": "the line of O on the same kind of site in the perfect crystal", "shift_eV": {"r²SCAN": 3.48, "HSE06": 3.59, "PBEsol": 3.31}, "shift_from_the_mean_line_of_all_its_sites_eV": {"r²SCAN": 3.21, "HSE06": 3.33, "PBEsol": 3.05}, "agreement_between_methods": "The three methods agree on the sign. They span 0.28 eV, or 8% of their mean size.", "parts_in_r²SCAN_eV": {"initial_state": 2.9, "screening": 0.58}, "alignment_and_images_included_in_r²SCAN_eV": 0.17, "reference_sites_in_r²SCAN": [{"is_this_atom's": true, "share": 0.33, "neighbours": "6 La at 2.73 Å", "Bader_charge_e": -1.44, "shift_from_the_mean_eV": -0.26}, {"share": 0.67, "neighbours": "4 La at 2.37 to 2.45 Å", "Bader_charge_e": -1.36, "shift_from_the_mean_eV": 0.13}]}], "structure_in_r²SCAN": {"shape": "One O lies between the sites, with 1 O at 1.48 Å, 1 Y at 2.33 Å and 3 La at 2.46 to 3.15 Å. One O lies between the sites, with 1 O at 1.47 Å, 1 Y at 2.33 Å and 3 La at 2.48 to 3.21 Å. One Y lies 0.38 Å from a 7-fold site of La, with 6 O at 2.20 to 2.33 Å. A 4-fold site of O is empty, 2.11 Å from the O, 2.15 Å from the O and 2.70 Å from the Y. The empty site of O is of kind 2 of 2, which has 4 La at 2.37 to 2.45 Å in the perfect crystal.", "largest_force_eV_per_Å": 0.03, "triplet_above_the_closed_shell_at_this_structure_and_k_point_eV": 3.33, "nearest_and_most_shifted_atoms": {"columns": "atom, x, y and z (Å from the defect's middle), Bader charge (e), and initial-state shift (eV; La 3d, O 1s and Y 3d) from its own site in the perfect crystal, or for one of the defect's own atoms from its reference", "rows": ["O1 -0.808 0.965 -0.571 -0.77 +2.67", "O2 0.435 -1.165 -0.632 -0.77 +2.70", "Y3 1.332 0.760 0.319 +2.18 -0.15", "O4 1.322 -1.999 -1.463 -0.77 +2.85", "O5 -1.043 2.099 -1.486 -0.77 +2.90", "O6 3.007 -0.551 0.892 -1.38 +0.22", "O7 1.043 2.865 0.903 -1.38 +0.23", "O8 0.904 0.509 2.505 -1.40 +0.31", "O9 2.883 1.659 -1.138 -1.44 +0.38", "La10 -3.141 0.623 0.137 +2.08 +0.21", "La11 -1.008 -3.030 0.150 +2.08 +0.27", "La12 -0.968 -0.535 -2.763 +2.13 +0.27", "La13 -0.963 -0.562 3.545 +2.08 +0.14", "O14 -2.815 0.473 2.493 -1.38 +0.30", "O15 -0.985 -2.699 2.514 -1.38 +0.31", "O16 -2.859 -1.656 -1.110 -1.44 +0.31", "O17 -0.958 -5.086 -1.222 -1.42 +0.37", "O18 -4.910 1.700 -1.222 -1.42 +0.36"]}, "references": {"Y_La(0)": "One Y lies on a 7-fold site of La, with 7 O at 2.25 to 2.69 Å."}, "primitive_cell_Å": ["3.9352 0.0000 0.0000", "-1.9676 3.4080 0.0000", "0.0000 0.0000 6.1270"], "supercell_matrix": [[2, 4, 0], [2, -2, 0], [-1, -2, -2]], "nearest_image_Å": 13.6}, "run_times": ["r²SCAN relaxation in VASP, with core levels and a triplet's single point, 2 runs (120 to 121 atoms): 2,207 to 2,940 s each on 16 vCPUs (AMD EPYC).", "r²SCAN relaxation of the perfect cell in VASP, with core levels (120 atoms): 1,021 s on 16 vCPUs (AMD EPYC).", "r²SCAN single point in VASP, and its Bader charges in critic2, 3 runs (120 to 121 atoms): 481 to 3,061 s each on 16 vCPUs (AMD EPYC).", "r²SCAN single points without a core hole and with each, in VASP, from a semilocal warm-up, 3 runs (120 to 121 atoms): 2,306 to 4,631 s each on 16 vCPUs (AMD EPYC, Intel Xeon).", "HSE06 single point without a core hole, in VASP, from a semilocal warm-up, 3 runs (120 to 121 atoms): 1,509 to 2,301 s each on 16 vCPUs (AMD EPYC, Intel Xeon).", "HSE06 single point with a core hole, in VASP, from a semilocal warm-up, 6 runs (120 to 121 atoms): 1,027 to 2,167 s each on 16 vCPUs (AMD EPYC, Intel Xeon).", "PBEsol single points without a core hole and with each, in VASP, from a semilocal warm-up, 3 runs (120 to 121 atoms): 617 to 1,007 s each on 16 vCPUs (AMD EPYC).", "PBEsol single point without a core hole, in VASP, from a semilocal warm-up (120 atoms): 292 s on 16 vCPUs (AMD EPYC)."]}